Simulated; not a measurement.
{"formula": "LiH", "space_group": "Fm-3m", "property": "the elastic constants, and the bulk, shear and Young's moduli", "method": {"name": "small strains, starting from the crystal as relaxed in AM05", "program": "VASP 6.6.1", "run_in": "AM05", "as_run": ["VASP strained the relaxed crystal, in AM05."], "in_general": "The cell is strained slightly along each independent direction, its atoms are relaxed, and the elastic constants are read from the stresses, in the ground state's own method and magnetic order. The moduli are Hill's means for a dense polycrystal at 0 K. They say how a perfect crystal gives at first, and nothing of when it yields or breaks. Our DFT code, VASP or ABINIT gives the forces and stresses, and our own scripts fit the constants to them. Outside our DFT code they also relax the atoms, and they correct VASP's stress for its cutoff."}, "notes": ["VASP strained the relaxed crystal, in AM05."], "values": {"bulk_modulus_in_GPa": 35, "shear_modulus_in_GPa": 43, "Young's_modulus_in_GPa": 92}, "structure": {"cell": {"a": 4.005}, "sites": [["Li", "4a", 0, 0, 0], ["H", "4b", 0.5, 0.5, 0.5]], "relaxed_in": "AM05", "starting_structure": "a measured one, of the deuterated compound, from the Crystallography Open Database"}, "notes_on_the_results": {"notes": ["Elastic constants in GPa (atoms relaxed under strains of about 1%): C₁₁ = 86.1, C₁₂ = 9.5, C₄₄ = 47.1.", "A polycrystal, by Hill's mean: bulk modulus 35.0 GPa, shear modulus 43.3 GPa, Young's modulus 92.0 GPa, Poisson's ratio 0.06."]}, "run_times": {"this_calculation": ["The learned potential PET-OMat, finite-difference Hessian to precondition DFT's relaxation, 2 runs (2 atoms): 1 s each on 4 vCPUs (AMD EPYC).", "VASP, AM05 relaxation in a fixed cell for the elastic constants, 2 runs (2 atoms, 10×10×10 k-mesh, 1 step): 6 to 8 s each on 16 vCPUs.", "Together these used 3.9 vCPU-minutes."]}}